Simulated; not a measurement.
{"material": "amorphous P₀.₈Sc₀.₂O₂.₃ on GaN", "family": "amorphous insulators on GaN and silicon carbide", "design": {"channel": "GaN", "host": "P", "guest": "Sc", "share": 0.2, "nitrogen": 0}, "what": "one cell of amorphous P₀.₈Sc₀.₂O₂.₃", "formula": "Sc7O78P27", "method": "Quenched from the melt with the learned potential PET-MAD, which also gave the vibrations, and relaxed with its cell in r²SCAN (our DFT code). The gap with vibrations is from one snapshot, so its difference from the gap at rest is noisy. A gap is at Γ. It passes over one filled level for every 20 anions, and up to as many empty ones that are spread over fewer than ten atoms. The optical permittivity is from r²SCAN in VASP.", "check_against_measurements": {"summary": "Barriers for holes were compared with 18 photoemission values from three groups, mostly of simple oxides on GaN. A change of insulator within one group's values was 0.63 eV off, against 1.03 eV for predicting no change, but among the metal oxides alone it was hardly better than predicting no change. Barriers for electrons failed the same check (1.6 eV off, no better than no change), and oxynitrides, the interface's own dipole and the other properties are unchecked.", "properties": {"barrier for holes": {"bar": "missed, with an error in a change of 0.63 eV, where 0.5 was allowed and predicting no change gives 1.03", "least_change_taken_as_resolved": "0.65 eV"}}, "failed": {"barrier for electrons": "an error in a change of 1.63 eV, against a bar of 0.50 and 1.60 for predicting no change"}}, "known_limit": "Against 12 measured cases on GaN and SiC, ten of this method's conduction edges were within about 0.8 eV, as often high as low. MgO's was about 3 eV too low, and that of an oxide of Al and Ti 1.5 eV too high. So a change in the barrier for electrons between insulators was no better than predicting none.", "caveats": ["By our own rule, a cell is partly crystallised if its cations' strongest Bragg peak is over half a perfect crystal's. Glassy ones have 0.15 to 0.4 of it, and some lie between.", "The hybrid's gaps of these glasses can miss those of real films by about 2 eV either way. Silica's is 9.9 eV against a measured 8.9 (Afanas'ev and Stesmans, 2000), and MgO's barriers on GaN are 2.3 eV for holes and 0.1 for electrons, against a measured 1.2 and 2.8 (Supardan and colleagues, 2019)."], "quench_ps": 13.8, "partly_crystallised": false, "density_g_cm3": 2.234, "optical_permittivity_zz": 2.287, "gap_ev": {"r2scan": 4.971, "hse06": 6.479, "dielectric_dependent_pbe0": 9.316, "dielectric_dependent_pbe0_with_vibrations": 8.855}, "cations": {"P": {"anions_around": 4.037, "median_bond_angstrom": 1.559}, "Sc": {"anions_around": 5.714, "median_bond_angstrom": 2.121}}, "largest_force_left_ev_angstrom": 0.057, "structure_from_learned_potential": {"lattice_angstrom": [[12.661, 0.0, 0.0], [0.0, 12.661, 0.0], [0.0, 0.0, 12.661]], "sites_fractional": [["O", 0.2421, 0.7111, 0.5244], ["O", 0.069, 0.1181, 0.1276], ["O", 0.8385, 0.7782, 0.5963], ["P", 0.9932, 0.5243, 0.7746], ["P", 0.6691, 0.4051, 0.7563], ["O", 0.9453, 0.7012, 0.4519], ["O", 0.5355, 0.7176, 0.188], ["P", 0.881, 0.6579, 0.1234], ["P", 0.5456, 0.6197, 0.2659], ["O", 0.4483, 0.2489, 0.7561], ["P", 0.848, 0.7673, 0.4708], ["O", 0.9367, 0.7748, 0.098], ["O", 0.8579, 0.463, 0.5131], ["P", 0.8349, 0.4787, 0.6279], ["P", 0.491, 0.0124, 0.8271], ["P", 0.4846, 0.1728, 0.2169], ["O", 0.7379, 0.4388, 0.1021], ["O", 0.5715, 0.1924, 0.2988], ["P", 0.4736, 0.8082, 0.9004], ["O", 0.229, 0.5482, 0.6564], ["O", 0.4896, 0.0705, 0.16], ["O", 0.5744, 0.1072, 0.8334], ["Sc", 0.8046, 0.5255, 0.9776], ["P", 0.0256, 0.1355, 0.8588], ["O", 0.1938, 0.6517, 0.3373], ["O", 0.8656, 0.8849, 0.7466], ["O", 0.7638, 0.6635, 0.4454], ["P", 0.237, 0.7484, 0.4022], ["O", 0.1892, 0.8474, 0.3722], ["O", 0.2129, 0.6647, 0.82], ["O", 0.497, 0.752, 0.8005], ["O", 0.3531, 0.1741, 0.0354], ["O", 0.697, 0.9202, 0.6316], ["O", 0.218, 0.5497, 0.0065], ["O", 0.1456, 0.3553, 0.5423], ["O", 1.0, 0.2775, 0.2261], ["P", 0.7137, 0.4552, 0.2172], ["O", 0.3723, 0.3735, 0.0136], ["O", 0.2434, 0.4756, 0.4084], ["O", 0.4905, 0.2685, 0.1373], ["O", 0.1136, 0.7762, 0.0067], ["P", 0.7693, 0.8391, 0.6804], ["O", 0.5192, 0.256, 0.9479], ["O", 0.5379, 0.9201, 0.9037], ["O", 0.6215, 0.5337, 0.4849], ["O", 0.3577, 0.6927, 0.0994], ["O", 0.9176, 0.542, 0.8624], ["P", 0.158, 0.5309, 0.3368], ["O", 0.1654, 0.4992, 0.2242], ["O", 0.9393, 0.568, 0.0695], ["O", 0.0507, 0.5201, 0.3838], ["O", 0.4534, 0.5534, 0.2802], ["O", 0.3501, 0.3895, 0.5482], ["O", 0.4148, 0.7919, 0.592], ["O", 0.9467, 0.4503, 0.6884], ["P", 0.4228, 0.2693, 0.028], ["P", 0.4529, 0.7615, 0.1067], ["O", 0.9552, 0.8481, 0.9127], ["P", 0.6434, 0.6488, 0.4706], ["O", 0.8156, 0.8602, 0.4127], ["O", 0.6102, 0.7265, 0.551], ["Sc", 0.3767, 0.0089, 0.0455], ["O", 0.6327, 0.3702, 0.2575], ["O", 0.6446, 0.2851, 0.7991], ["O", 0.4867, 0.9684, 0.7185], ["O", 0.5871, 0.6851, 0.3632], ["O", 0.0874, 0.1724, 0.7695], ["O", 0.5297, 0.3439, 0.4263], ["O", 0.7186, 0.2659, 0.4124], ["O", 0.3592, 0.8288, 0.9272], ["P", 0.6204, 0.2977, 0.3638], ["P", 0.0112, 0.8304, 0.0204], ["P", 0.3711, 0.7057, 0.5253], ["Sc", 0.245, 0.6891, 0.9744], ["O", 0.2749, 0.2782, 0.4093], ["O", 0.1064, 0.4846, 0.8087], ["P", 0.2859, 0.2623, 0.2903], ["Sc", 0.494, 0.4517, 0.5486], ["O", 0.3651, 0.7396, 0.3998], ["P", 0.0908, 0.2379, 0.1693], ["O", 0.0427, 0.6259, 0.7196], ["P", 0.8846, 0.9421, 0.8552], ["O", 0.7631, 0.3817, 0.6763], ["O", 0.7005, 0.7689, 0.7467], ["O", 0.703, 0.4647, 0.8531], ["P", 0.1667, 0.5849, 0.7453], ["O", 0.8787, 0.656, 0.2412], ["O", 0.9696, 0.0219, 0.8208], ["P", 0.1157, 0.0341, 0.0529], ["O", 0.3149, 0.3548, 0.2261], ["O", 0.3769, 0.1755, 0.2806], ["O", 0.6463, 0.5632, 0.2204], ["O", 0.1174, 0.0681, 0.9383], ["O", 0.1446, 0.2992, 0.0825], ["O", 0.7936, 0.9726, 0.9175], ["O", 0.1866, 0.2016, 0.252], ["Sc", 0.2362, 0.4327, 0.0952], ["O", 0.5231, 0.7493, 0.9998], ["O", 0.7765, 0.6618, 0.0602], ["O", 0.2229, 0.9945, 0.0852], ["P", 0.2458, 0.3771, 0.4925], ["Sc", 0.8982, 0.5587, 0.3838], ["P", 0.5371, 0.2288, 0.8252], ["O", 0.3935, 0.0452, 0.8862], ["O", 0.5741, 0.4405, 0.6938], ["O", 0.9552, 0.1918, 0.9313], ["O", 0.8026, 0.4639, 0.2927], ["O", 0.4183, 0.5983, 0.536], ["O", 0.791, 0.5784, 0.6667], ["O", 0.0293, 0.9434, 0.0702], ["O", 0.4349, 0.8769, 0.1256], ["Sc", 0.5598, 0.8258, 0.667]]}, "structure_after_r2scan": {"lattice_angstrom": [[12.821, 0.13, -0.11], [0.13, 11.454, 0.547], [-0.11, 0.547, 12.172]], "sites_fractional": [["O", 0.2601, 0.7744, 0.5229], ["O", 0.0467, 0.1154, 0.1718], ["O", 0.8569, 0.8352, 0.5697], ["P", 0.0123, 0.4617, 0.7715], ["P", 0.6784, 0.3967, 0.7584], ["O", 0.9529, 0.7341, 0.4292], ["O", 0.4628, 0.657, 0.2068], ["P", 0.8929, 0.6333, 0.1001], ["P", 0.5395, 0.5817, 0.2857], ["O", 0.4498, 0.2431, 0.7776], ["P", 0.8566, 0.8083, 0.4417], ["O", 0.9405, 0.7523, 0.0232], ["O", 0.8583, 0.4597, 0.4997], ["P", 0.8426, 0.4701, 0.62], ["P", 0.4894, 0.9916, 0.8548], ["P", 0.4802, 0.1437, 0.2413], ["O", 0.7386, 0.389, 0.117], ["O", 0.5554, 0.1487, 0.3384], ["P", 0.4886, 0.7547, 0.8904], ["O", 0.1742, 0.572, 0.5732], ["O", 0.4835, 0.0379, 0.1786], ["O", 0.5653, 0.0899, 0.8918], ["Sc", 0.8376, 0.4519, 0.9848], ["P", 0.9702, 0.2156, 0.8997], ["O", 0.1992, 0.6804, 0.3526], ["O", 0.864, 0.9703, 0.7135], ["O", 0.7755, 0.6911, 0.4335], ["P", 0.2572, 0.788, 0.3905], ["O", 0.2245, 0.8971, 0.3284], ["O", 0.2103, 0.6607, 0.7521], ["O", 0.5501, 0.7157, 0.7983], ["O", 0.364, 0.1863, 0.0344], ["O", 0.6933, 0.9655, 0.598], ["O", 0.1758, 0.5361, 0.9615], ["O", 0.1631, 0.3253, 0.5558], ["O", 0.9959, 0.2965, 0.2656], ["P", 0.7092, 0.4265, 0.2262], ["O", 0.3861, 0.406, 0.0312], ["O", 0.2467, 0.4693, 0.4044], ["O", 0.4942, 0.2601, 0.1628], ["O", 0.1246, 0.8051, 0.964], ["P", 0.7817, 0.892, 0.6517], ["O", 0.5325, 0.2817, 0.9649], ["O", 0.5369, 0.877, 0.9227], ["O", 0.6415, 0.5439, 0.5026], ["O", 0.3211, 0.6351, 0.0687], ["O", 0.9504, 0.4835, 0.8707], ["P", 0.1634, 0.5503, 0.3382], ["O", 0.1748, 0.5392, 0.2179], ["O", 0.9574, 0.5251, 0.0824], ["O", 0.0561, 0.531, 0.3788], ["O", 0.4814, 0.5077, 0.3673], ["O", 0.3574, 0.3939, 0.5662], ["O", 0.4346, 0.8365, 0.5863], ["O", 0.9478, 0.411, 0.6761], ["P", 0.4348, 0.2875, 0.0435], ["P", 0.4137, 0.7054, 0.0934], ["O", 0.9733, 0.9164, 0.8779], ["P", 0.6583, 0.667, 0.4588], ["O", 0.8181, 0.9066, 0.3679], ["O", 0.6153, 0.7632, 0.5187], ["Sc", 0.3577, 0.0082, 0.067], ["O", 0.6548, 0.3241, 0.2946], ["O", 0.6501, 0.2625, 0.8069], ["O", 0.5001, 0.9764, 0.7359], ["O", 0.607, 0.6782, 0.3343], ["O", 0.0341, 0.2944, 0.8265], ["O", 0.559, 0.306, 0.4748], ["O", 0.7237, 0.1765, 0.4499], ["O", 0.3728, 0.7656, 0.8735], ["P", 0.6328, 0.2419, 0.4056], ["P", 0.0168, 0.8445, 0.9856], ["P", 0.3848, 0.7411, 0.531], ["Sc", 0.2289, 0.6799, 0.9118], ["O", 0.3048, 0.2619, 0.431], ["O", 0.1355, 0.4502, 0.7577], ["P", 0.2869, 0.2487, 0.3088], ["Sc", 0.5027, 0.4548, 0.547], ["O", 0.3821, 0.7591, 0.3949], ["P", 0.0813, 0.2464, 0.2083], ["O", 0.0246, 0.5998, 0.7124], ["P", 0.8716, 0.9967, 0.8378], ["O", 0.7616, 0.3686, 0.6697], ["O", 0.7348, 0.8017, 0.7317], ["O", 0.7239, 0.4481, 0.8563], ["P", 0.1457, 0.5803, 0.6874], ["O", 0.8981, 0.6723, 0.2141], ["O", 0.9175, 0.124, 0.8242], ["P", 0.0863, 0.0528, 0.0742], ["O", 0.3093, 0.3504, 0.2312], ["O", 0.3648, 0.1434, 0.2876], ["O", 0.6081, 0.5177, 0.2044], ["O", 0.0556, 0.126, 0.9649], ["O", 0.1332, 0.3061, 0.1091], ["O", 0.7824, 0.9795, 0.908], ["O", 0.1768, 0.1967, 0.2936], ["Sc", 0.2308, 0.4552, 0.0906], ["O", 0.5058, 0.6827, 0.0095], ["O", 0.7901, 0.6186, 0.0405], ["O", 0.1995, 0.0224, 0.0771], ["P", 0.2587, 0.3671, 0.5064], ["Sc", 0.9046, 0.5743, 0.3704], ["P", 0.5407, 0.2243, 0.8498], ["O", 0.3844, 0.0115, 0.9044], ["O", 0.58, 0.4466, 0.7028], ["O", 0.8944, 0.2645, 0.975], ["O", 0.7861, 0.4858, 0.292], ["O", 0.421, 0.6192, 0.566], ["O", 0.81, 0.5816, 0.6594], ["O", 0.0188, 0.9382, 0.0759], ["O", 0.3914, 0.8334, 0.0994], ["Sc", 0.5815, 0.8432, 0.6604]]}, "run_times": ["r²SCAN and HSE06 on the channel's crystal in our DFT code (4 atoms): 11 s on 16 vCPUs (Intel Xeon).", "melt, quench and vibrations of the glass with PET-MAD, 6 runs (112 atoms): 2,142 to 3,061 s each on 4 vCPUs (AMD EPYC).", "r²SCAN relaxation of the glass in our DFT code, 5 runs (112 atoms): 196 to 743 s each on 16 vCPUs (AMD EPYC, Intel Xeon).", "levels of the glass in our DFT code, once with HSE06 and twice with dielectric-dependent PBE0, 5 runs (112 atoms): 290 to 446 s each on 16 vCPUs (AMD EPYC, Intel Xeon).", "r²SCAN relaxation of the glass in our DFT code, with no result: 1,686 s on 16 vCPUs (Intel Xeon).", "melt and quench of the insulator on the channel with PET-MAD, 10 runs (289 atoms): 898 to 2,564 s each on 16 vCPUs (AMD EPYC, Intel Xeon).", "r²SCAN relaxation of the stack in our DFT code, 10 runs (379 atoms): 426 to 1,773 s each on 16 vCPUs (AMD EPYC, Intel Xeon)."]}